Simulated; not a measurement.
{"film": "amorphous In–Ga oxide (In:Ga = 1:5)", "defect": "one added H", "method": "Plane-wave PAW DFT in VASP 6.6.1, with the potentials In_d, Ga_d_GW, Zn, O and H, at 450 eV, in a periodic amorphous cell of about 72 metal atoms, made self-consistent at the one k-point (¼, ¼, ¼). Each run begins with a rough one in PBEsol, which in a charged cell gives a BRMIX warning, as it starts from neutral atoms. Every run is a single point at a structure that r²SCAN relaxed in our DFT code, in a cell that a learned potential had quenched. A defect's structure is a minimum from a search about one site. It needn't be the lowest there, nor its charge the stable one. The cell has one defect for about 100 O, and a uniform background cancels any charge. Its O are matched to the perfect film's by the least movement, which also names any vacant site, and a distance from the defect is from the nearest of that site and its H. The O K edge is the absorption of X-rays by one O's 1s electron, in the dipole approximation, as the mean of three polarisations. The cell is made self-consistent, without spin, with a whole 1s electron or half of one taken from that O and from the cell, in the meta-GGA r²SCAN or LAK. With that density held, the empty levels are found at four special k-points. A line's energy is its level, plus the cost in total energy of the whole hole in the same functional, plus one constant for each method, which puts crystalline ZnO's highest peak at 537.6 eV, the median of seven published spectra, which span 1.1 eV. Lines are Gaussians, 1 eV wide at half height, and there are no vibrations or excitations of a second electron. Everything is for 528 to 548 eV. The edge is where the cross-section first reaches 0.25 Mb, the mean energy is weighted by it, and a peak is a maximum that stands out by 3% of the highest. An initial-state shift is the depth of r²SCAN's 1s level with no hole, less the mean in the perfect cell. For that, the levels of the half of the atoms that lie furthest from the defect are aligned with the perfect cell's. The O is the hydroxyl's, or at a vacancy the one within 4 Å whose level the vacancy changes most, up or down. It's compared with the O at the same site of the perfect film. A film's spectrum would be the mean over all its O. The initial-state shifts aren't corrected for the charged defect's periodic images or background. In, Ga and Zn count as bonded to O within 2.65, 2.35 and 2.5 Å, and to H within 2.45, 2.2 and 2.25, and H to O within 1.3.", "film's_making": "The film is modelled by 8 cubic, periodic and stoichiometric cells of 180 atoms, with no surface and no hydrogen of their own. A learned potential cooled each from a melt, at 10 K/ps from 1,900 to 700 K, at no pressure. r²SCAN relaxed the cells to zero pressure, though a cube keeps a shear stress of about 1 GPa, and aged them: it put a vacancy (neutral, and +2) or a proton at each O, or a hydride beside each metal atom, relaxed, undid that and relaxed again, and kept any form that was over 0.04 eV lower with no O–O or metal–metal bond. A wider search can still find lower ones. A sputtered or ALD film isn't made so, and its structure may differ.", "known_errors": "At three sites in r²SCAN with a whole hole, a 3×3×3 mesh in place of the four k-points changed the cross-section by 1% on average, and moved the edge and peaks by at most 0.1 eV, though a faint peak can come or go. No larger cell was tried, and no second code has repeated a spectrum.", "lab_check": "Six measured peaks of crystalline β-Ga₂O₃, In₂O₃ and Mg(OH)₂ were compared with our nearest ones. On the scale that we had fixed beforehand, from the highest peaks of ZnO and MgO, r²SCAN's with a whole hole were 1.0 eV off on average, or 30% of the peaks' spacing, which misses our bar of 15%. That matched different peaks of MgO, so after seeing the spectra we set the scale here on ZnO alone. On it the miss is 0.5 eV (15%) with a whole hole in either functional, which is no fresh test. Half a hole does as well on the oxides, but gives no separate first peak in the hydroxide. The heights weren't checked, and we found no measured spectrum of a film like these or of a defect.", "series": "O K edges: added H atoms in amorphous In–Ga oxide (In:Ga = 1:5)", "cell": {"name": "cell 3, site 151", "atoms_with_no_defect": "In12 Ga60 O108", "side_Å": 13.06, "film's_density_g/cm³": 5.5}, "charge": "+1", "hydrogen_is": "a hydroxyl", "atoms_within_4_Å_of_the_defect_or_described_below,_by_their_numbers_in_this_cell,_xyz_in_Å": "H 180: 0.00 0.00 0.00; O 158: -0.31 -0.81 0.47; O 155: 0.22 1.62 -0.51; Ga 17: -1.45 -1.35 -0.86; Ga 33: 1.84 1.69 0.46; In 2: -0.23 -0.22 2.54; O 74: -0.26 -1.36 -2.29; O 134: -2.25 0.15 -1.56; O 138: 1.73 0.75 2.00; Ga 15: -1.20 2.48 0.45; O 172: -1.44 1.43 1.97; O 151: 2.97 0.40 -0.25; Ga 53: 2.62 -0.87 1.23; Ga 27: 0.59 2.32 -2.25; O 166: 1.28 -1.77 2.45; O 163: 2.36 -2.44 0.30; O 93: -2.53 -2.78 -0.57; O 137: -2.86 2.59 -0.33; Ga 35: 1.08 -3.41 1.51; Ga 63: 0.48 -2.99 -2.47; O 154: -0.67 1.78 -3.44", "O": "atom 158", "is": "a hydroxyl's O", "neighbours_(and_how_many_O_each_metal_has)": "Ga at 1.84 Å (4 O), In at 2.15 Å (6 O); H at 0.987 Å", "from_the_defect_Å": 0.99, "in_the_perfect_film": "Ga at 1.78 Å (4 O), Ga at 1.98 Å (5 O), In at 2.11 Å (6 O)", "moved_from_there_Å": 0.73, "initial-state_shift_in_r²SCAN_eV": 0.78, "of_which_the_change_from_the_perfect_film_eV": 1.2, "absorption_in_the_perfect_film": {"cross-section_in_Mb_at_every_0.5_eV_from_528_eV": {"r²SCAN, whole hole": "0.00 0.00 0.00 0.00 0.00 0.00 0.02 0.06 0.15 0.33 0.61 0.91 1.16 1.12 0.77 0.60 0.59 0.62 0.74 0.81 0.76 0.70 0.65 0.59 0.55 0.60 0.63 0.61 0.56 0.48 0.40 0.36 0.39 0.41 0.40 0.35 0.30 0.31 0.34 0.37 0.39", "r²SCAN, half a hole": "0.00 0.00 0.00 0.00 0.00 0.01 0.04 0.08 0.17 0.27 0.42 0.69 1.07 1.15 0.90 0.72 0.68 0.74 0.87 0.91 0.91 0.86 0.75 0.67 0.70 0.75 0.75 0.79 0.77 0.62 0.49 0.47 0.51 0.52 0.48 0.40 0.36 0.38 0.40 0.42 0.42", "LAK, whole hole": "0.00 0.00 0.00 0.00 0.00 0.00 0.02 0.07 0.17 0.37 0.64 0.92 1.12 1.04 0.74 0.60 0.60 0.63 0.73 0.77 0.71 0.65 0.59 0.53 0.51 0.57 0.59 0.58 0.55 0.48 0.41 0.37 0.38 0.40 0.39 0.34 0.30 0.32 0.36 0.37 0.38"}, "peaks_in_eV_(and_Mb)": {"r²SCAN, whole hole": "534.2 (1.19), 537.4 (0.81), 540.9 (0.63), 544.5 (0.41)", "r²SCAN, half a hole": "534.3 (1.18), 537.8 (0.92), 541.7 (0.80), 544.4 (0.52)", "LAK, whole hole": "534.1 (1.14), 537.3 (0.78), 540.9 (0.59), 544.5 (0.40)"}, "edge_eV": {"r²SCAN, whole hole": 532.32, "r²SCAN, half a hole": 532.39, "LAK, whole hole": 532.24}, "mean_energy_eV": {"r²SCAN, whole hole": 538.82, "r²SCAN, half a hole": 539.19, "LAK, whole hole": 538.79}}, "absorption_with_the_defect": {"cross-section_in_Mb_at_every_0.5_eV_from_528_eV": {"r²SCAN, whole hole": "0.00 0.00 0.00 0.00 0.00 0.00 0.00 0.00 0.00 0.01 0.04 0.10 0.24 0.44 0.65 0.89 1.02 0.92 0.97 1.32 1.48 1.29 1.06 1.03 1.05 0.95 0.74 0.55 0.48 0.49 0.44 0.39 0.41 0.41 0.36 0.33 0.35 0.38 0.39 0.38 0.35", "r²SCAN, half a hole": "0.00 0.00 0.00 0.00 0.00 0.00 0.00 0.00 0.00 0.02 0.05 0.12 0.21 0.31 0.45 0.69 0.76 0.64 0.62 0.68 0.86 1.14 1.23 1.33 1.51 1.55 1.23 0.95 0.88 0.76 0.62 0.60 0.61 0.56 0.48 0.42 0.44 0.48 0.49 0.46 0.44", "LAK, whole hole": "0.00 0.00 0.00 0.00 0.00 0.00 0.00 0.00 0.00 0.01 0.04 0.10 0.22 0.42 0.64 0.86 1.02 0.98 0.97 1.24 1.40 1.24 1.05 0.99 1.01 0.97 0.77 0.57 0.47 0.48 0.45 0.39 0.38 0.39 0.36 0.33 0.34 0.37 0.39 0.38 0.36"}, "peaks_in_eV_(and_Mb)": {"r²SCAN, whole hole": "536.0 (1.02), 537.9 (1.48), 547.1 (0.39)", "r²SCAN, half a hole": "535.8 (0.77), 540.3 (1.58), 546.8 (0.49)", "LAK, whole hole": "536.1 (1.03), 537.9 (1.40)"}, "edge_eV": {"r²SCAN, whole hole": 534.02, "r²SCAN, half a hole": 534.2, "LAK, whole hole": 534.08}, "mean_energy_eV": {"r²SCAN, whole hole": 539.68, "r²SCAN, half a hole": 540.54, "LAK, whole hole": 539.69}}, "change_from_the_perfect_film_eV": {"edge": {"r²SCAN, whole hole": 1.7, "r²SCAN, half a hole": 1.81, "LAK, whole hole": 1.84}, "mean energy": {"r²SCAN, whole hole": 0.86, "r²SCAN, half a hole": 1.35, "LAK, whole hole": 0.9}}, "run_times": ["r²SCAN ground state, with core levels and field gradients, in VASP, 2 runs (180 to 181 atoms): 642 to 717 s each on 16 vCPUs (AMD EPYC, Intel Xeon).", "r²SCAN single point with a core hole, and its absorption at that density, in VASP, 2 runs (180 to 181 atoms): 2,143 to 3,263 s each on 16 vCPUs (AMD EPYC, Intel Xeon).", "r²SCAN single point with half a core hole, and its absorption at that density, in VASP, 2 runs (180 to 181 atoms): 2,355 to 2,618 s each on 16 vCPUs (AMD EPYC, Intel Xeon).", "LAK single point with a core hole, and its absorption at that density, in VASP, 2 runs (180 to 181 atoms): 2,547 to 2,798 s each on 16 vCPUs (AMD EPYC, Intel Xeon).", "LAK ground state, with core levels and field gradients, in VASP, 2 runs (180 to 181 atoms): 741 to 1,088 s each on 16 vCPUs (AMD EPYC)."]}